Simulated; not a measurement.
{"formula": "RbTiO(AsO4)", "space_group": "Pna2_1", "property": "Bader charges", "method": {"name": "r²SCAN, with Bader's analysis of the density", "program": "our DFT code", "known_error": "In our tests on over 100 crystals, our DFT code's and VASP's mean charges of an element differed by 0.01 e in the median, and by about 0.3 e at most, in perchlorates, where our DFT code's match a calculation with all the electrons."}, "notes": ["Sites are numbered by element in the order of the structure's list, and are given only where an element's atoms differ by 0.05 e or more.", "A Bader charge is not an oxidation state: in a salt it's usually smaller, and in an alloy it also counts how the atoms share the space.", "Our own script averages the atoms' charges, and gives any maximum of the density on a bond between two like atoms of a non-metal or metalloid to those atoms.", "The remaining notes are on the crystal's structure and ground state.", "In a wide-gap oxide of Ti, V, Nb, Ta, Mo or W, the gap in r²SCAN is typically 0 to 15% below the measured edge of absorption, by our tests."], "structure": {"cell": {"a": 13.274, "b": 6.7, "c": 10.761}, "sites": [["Rb", "4a", 0.1098, 0.1922, 0], ["Rb", "4a", 0.1182, 0.782, 0.2475], ["Ti", "4a", 0.128, 0.5043, 0.5678], ["Ti", "4a", 0.2473, 0.7649, 0.8186], ["As", "4a", 0.0005, 0.3312, 0.313], ["As", "4a", 0.1797, 0.0066, 0.5604], ["O", "4a", 0.0104, 0.537, 0.6795], ["O", "4a", 0.0129, 0.4925, 0.43], ["O", "4a", 0.1003, 0.8208, 0.8348], ["O", "4a", 0.1047, 0.1887, 0.2921], ["O", "4a", 0.1073, 0.2061, 0.5928], ["O", "4a", 0.1096, 0.8053, 0.5242], ["O", "4a", 0.2178, 0.5624, 0.6828], ["O", "4a", 0.2178, 0.4495, 0.4335], ["O", "4a", 0.2414, 0.5441, 0.9382], ["O", "4a", 0.2429, 0.4618, 0.1819]], "relaxed_in": "r²SCAN", "starting_structure": "a measured one from the Crystallography Open Database"}, "values": {"mean_charges_e": {"Rb": 0.89, "Ti": 2.38, "As": 2.84, "O": -1.22}, "charges_of_unlike_sites_e": {"O1": -1.24, "O2": -1.25, "O3": -1.24, "O4": -1.26, "O5": -1.23, "O6": -1.25, "O7": -1.14, "O8": -1.15, "O9": -1.23, "O10": -1.24}, "mean_basin_volumes_Å3": {"Rb": 26.0, "Ti": 7.0, "As": 7.7, "O": 15.5}}, "ground_state": {"method": "r²SCAN", "program": "our DFT code", "energy_above_hull_meV_per_atom": 0, "magnetic_order": "none"}, "run_times": {"this_property": ["Our DFT code, r²SCAN single point with Bader charges (64 atoms, 54 k-points): 78 s on 16 vCPUs (AMD EPYC)."]}}